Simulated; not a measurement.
{"formula": "Sr2AsH", "space_group": "P2_1/c", "property": "electric field gradients and quadrupole couplings", "method": {"name": "r²SCAN+rVV10", "program": "dft", "known_error": "In our tests on 74 crystals, 83 quadrupole couplings of various elements lay typically 10% from the measured ones, and within 25% four times in five, though small ones can be far off."}, "notes": ["The gradients are for atoms at rest. Vzz is the tensor's principal value of largest size. A coupling is the size of eQVzz/h, for the isotope's tabulated quadrupole moment Q (Stone, IAEA, INDC(NDS)-0833, 2021). A site's number counts its element's sites in the structure's order.", "Our tests had no ²H.", "The remaining notes are on the crystal's structure and ground state.", "The gap in r²SCAN+rVV10 is typically 20 to 30% too narrow, by our tests."], "caution": "Some of these results are doubtful; see the notes after them.", "values": {"sites": {"Sr1": {"Vzz_1e21_V_per_m2": -5.79, "asymmetry": 0.39, "isotope": "87Sr", "quadrupole_coupling_size_MHz": 42.7, "highest_NQR_line_MHz": 7.03}, "Sr2": {"Vzz_1e21_V_per_m2": 4.52, "asymmetry": 0.62, "isotope": "87Sr", "quadrupole_coupling_size_MHz": 33.4, "highest_NQR_line_MHz": 5.38}, "As": {"Vzz_1e21_V_per_m2": -1.99, "asymmetry": 0.58, "Vzz_axis": "at 44° to its shortest bond (to Sr)", "isotope": "75As", "quadrupole_coupling_size_MHz": 15.0, "highest_NQR_line_MHz": 7.9}, "H": {"Vzz_1e21_V_per_m2": -0.097, "asymmetry": 0.87, "isotope": "2H", "quadrupole_coupling_size_MHz": 0.0067, "highest_NQR_line_MHz": 0.0065}}}, "structure": {"cell": {"a": 7.348, "b": 8.028, "c": 7.164, "beta": 103.19}, "sites": [["Sr", "4e", 0.0716, 0.1221, 0.263], ["Sr", "4e", 0.4145, 0.7401, 0.4844], ["As", "4e", 0.2988, 0.061, 0.69], ["H", "4e", 0.1379, 0.6545, 0.6307]], "relaxed_in": "r²SCAN+rVV10", "starting_structure": "a calculated one from the Alexandria database"}, "ground_state": {"method": "r²SCAN+rVV10", "program": "dft", "energy_above_hull_meV_per_atom": 16, "magnetic_order": "none"}, "notes_on_the_results": {"notes": ["By Löwdin's projections, As's p orbital along the axis of Vzz holds 1.37 electrons, and the two across it 1.36 each on average. These counts move charge from anions to cations, so they compare only between sites with like neighbours, and to about 0.03 electron. In our tests an imbalance of under 0.2 electron followed the gradient poorly.", "Where the asymmetry is near 1, Vzz's sign and axis say little."]}, "run_times": {"this_property": ["r²SCAN+rVV10 single point with electric field gradients (16 atoms, 90 k-points): 6 s on 16 vCPUs (AMD EPYC).", "r²SCAN+rVV10 single point (16 atoms, 90 k-points): 13 s on 16 vCPUs (AMD EPYC).", "Together these used 5.1 vCPU-minutes."]}}